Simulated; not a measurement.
{"formula": "La3Cu2In3", "space_group": "P-62m", "property": "orbital make-up of the electronic states", "method": {"name": "r²SCAN, with Löwdin's projections of the states", "program": "our DFT code", "known_error": "In our tests on 61 crystals, our DFT code and VASP agreed within 0.05 eV on a centre and 1 point on a share nine times in ten, but another choice of orbitals often changes a share by 10 to 60% of itself, and typically moves a centre by 0.1 eV, or by 0.3 for an early metal's d and 0.7 for a metal's p."}, "notes": ["Our DFT code projects the states on free atoms' orbitals, made orthogonal by Löwdin's method, and our own script averages over energy, so counts and shares are approximate.", "A shell's centre is the mean energy of the middle 80% of its filled states, over all its element's atoms, and its marks are the means around their 10% and 90% points. Its count includes its share of the bonds, so a formally empty shell has one too.", "Energies are from the Fermi level, and states are counted down to −12 eV, or −17 for La 5d, In 5s and In 5p. A shell may have gaps between its marks, so its centre is a mean and needn't be a level. Weight in a distant band can pull a mark far out, and the centre too.", "Densities of states are of both spins, and are converged to about 5%, except beside narrow peaks and in dips. Those at the Fermi level are averaged over about 0.1 eV, so beside a steep edge they take in its tail.", "The rest of the states lies in shells that aren't named, such as most elements' outer s, or in no orbital, as between the atoms. Most metals' empty p shells aren't projected on, so their neighbours' counts and shares take in part of that weight.", "The d shell of La is wide enough to take in part of the neighbours' states, so its weight in the filled states and at the Fermi level can be too high.", "The f shell of La is empty in the free atom, so its count is mixed in from other states, and its weight in the filled states and at the Fermi level depends much on the projection.", "These states are calculated without spin–orbit coupling, which would split In 5p."], "structure": {"cell": {"a": 7.704, "c": 4.082}, "sites": [["La", "3f", 0.4085, 0, 0], ["Cu", "2d", "1/3", "2/3", 0.5], ["In", "3g", 0.763, 0, 0.5]], "relaxed_in": "r²SCAN", "starting_structure": "a guess, made by putting other elements into a known structure and scaling its cell"}, "values": {"filled_shells": {"La 5d": {"electrons_per_atom": 2.3, "centre_eV": -2.01, "lower_mark_eV": -5.1, "upper_mark_eV": -0.3}, "La 4f": {"electrons_per_atom": 0.2, "centre_eV": -1.39, "lower_mark_eV": -3.7, "upper_mark_eV": -0.2}, "Cu 3d": {"electrons_per_atom": 9.7, "centre_eV": -3.31, "lower_mark_eV": -3.5, "upper_mark_eV": -3.0}, "In 5s": {"electrons_per_atom": 1.2, "centre_eV": -5.45, "lower_mark_eV": -7.0, "upper_mark_eV": -2.4}, "In 5p": {"electrons_per_atom": 2.1, "centre_eV": -1.87, "lower_mark_eV": -4.9, "upper_mark_eV": -0.4}}, "states_at_the_fermi_level_per_eV_per_atom": 0.58, "mean_states_per_eV_per_atom_in_ranges_from_the_fermi_level": {"−1.5 to 0 eV": 0.68, "−0.3 to 0 eV": 0.51, "0 to 0.3 eV": 0.86, "0 to 1.5 eV": 0.76}, "shares_at_the_fermi_level_percent": {"La 5d": 52, "In 5p": 28, "La 4f": 5, "Cu 3d": 3, "In 5s": 2, "the rest": 11}, "states_at_the_fermi_level_per_eV_per_atom_of_its_element": {"La 5d": 0.79, "La 4f": 0.077, "Cu 3d": 0.077, "In 5s": 0.026, "In 5p": 0.43}}, "ground_state": {"method": "r²SCAN", "program": "our DFT code", "energy_above_hull_meV_per_atom": 78, "magnetic_order": "none"}, "notes_on_the_results": {"notes": ["Within 1.5 eV of the Fermi level the density of states, per eV and atom and averaged over about 0.1 eV, is highest (1.11) at +0.30 eV. It stays above half of that from −0.03 to +1.28 eV. Within 1.5 eV of the Fermi level it is lowest (0.46) at +1.40 eV.", "The remaining notes are on the crystal's structure and ground state.", "Another structure of this formula, one from Alexandria in space group C2/m, lies 42 meV per atom below the crystal."]}, "run_times": {"this_property": ["Our DFT code, r²SCAN single point with density of states (8 atoms, 324 k-points, 1,600-point k-mesh for the density of states): 2.1 min on 4 vCPUs (Intel Xeon)."]}}